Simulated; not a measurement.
{"material": "amorphous SiO₂/largely crystalline HfO₂ with an oxide layer of 50% V and 50% Y, at 3.6×10¹⁴ cations/cm²", "family": "thinner and thicker dipole layers between amorphous silica and largely crystalline hafnia", "design": {"dopant": "V", "codopant": "Y", "share": 50, "cations": 4}, "added_cations_1e14_per_cm2": {"V": 1.81, "Y": 1.81}, "method": "Learned potentials made this structure. NEP89 quenched the two films, and PET-MAD relaxed them, and then, with every mass set to 25 u, melted the middle of the stack at 5000 K, held it at 3200 K for 4.5 ps, cooled it to 1400 K in 9 ps and then to 100 K, and relaxed it. r²SCAN at 500 eV (PAW, Γ point, dipole correction) then relaxed it for up to 12 steps, towards 0.12 eV/Å. Atoms tagged 0 stayed where the potentials put them, and those tagged 2 moved as one body. The undoped stacks' and crystalline oxides' values were calculated beforehand in the DFT code, with the same PAW files. A threshold shift is the vacuum step of a blank, which is the same stack with a layer of HfO₂, less this stack's. The blank's layer has as many cations as this one. What HSE06 adds to the blank is taken from a blank with eight. No cell was tested for whether bonds still join the silica to the hafnia.", "check_against_measurements": "At this dose the method failed its check. With La, Al and Y, mean shifts from the blank were 0.165 V off, where predicting no shift gives 0.166, though the three came out in the measured order. From the stack with no layer, which wasn't the check's zero, they were 0.05 V off. The measured values were interpolated or scaled from other doses, and the other elements and quantities are unchecked at this one. No measured shift was compared for V. Measured with Y alone, in other stacks: −0.14 V for 0.1 nm of its oxide, and −0.22 V for 0.7 nm (Zheng et al., IEEE Transactions on Electron Devices, 2022).", "limits": "There is no silicon channel, gate metal or fixed charge, and the layer was put at the interface by hand. The potentials have no explicit long-range electrostatics. PET-MAD's energies favour large dipoles more than r²SCAN's do, so it probably exaggerates differences between layers. The slab's free faces can set its gap. The melt's height is fixed by an assumed volume for each oxide, which the added thickness mostly repeats.", "note": "This is one small glass. Its step scatters from glass to glass by 0.6 to 1.2 V, depending on the layer, so only the mean of many is a prediction. A state's shares are as the DFT code divides it among the atoms, and another division would give other shares.", "zero_of_the_shifts": "The blank only adds HfO₂ to HfO₂, which should shift nothing, yet its vacuum step lies 0.21 ± 0.05 V from that of the stack with no layer, for an unknown cause. So the zero of these shifts is unsure by about that much, and those from the blank were mostly more negative than the measured ones. This layer's mean shift is negative from the blank and positive from the stack with no layer, so the calculation doesn't show which way it moves a threshold.", "threshold_shift_of_all_cells_V": {"mean": -0.202, "standard_error": 0.075, "cells": 128, "mean_from_the_stack_with_no_layer": 0.011}, "r2SCAN": {"vacuum_step_hafnia_less_silica_eV": 0.515, "slab_gap_eV": 2.225, "highest_filled_state_shares": {"O": 0.95, "Si": 0.0, "Hf": 0.05, "V": 0.0, "Y": 0.0}, "lowest_empty_state_shares": {"O": 0.25, "Si": 0.02, "Hf": 0.0, "V": 0.72, "Y": 0.0}, "threshold_shift_V": -1.962, "largest_force_left_eV_per_angstrom": 0.565, "dopants": {"V": {"effective_coordination_number": 4.07, "oxygen_bond_angstrom": 1.742, "share_of_its_oxygens_on_Si": 0.22, "share_of_its_oxygens_on_Hf": 0.44}, "Y": {"effective_coordination_number": 5.35, "oxygen_bond_angstrom": 2.26, "share_of_its_oxygens_on_Si": 0.33, "share_of_its_oxygens_on_Hf": 0.5}}, "Si_O_Si_bridges": 43, "oxygens_on_one_Si": 9, "O_O_bonds": 0}, "structure_from_the_learned_potentials": {"cell_angstrom": [10.5, 10.5, 28.0], "elements": "O Si O O O O Si O O O Si O O Si O O Si Si Si O O Si O O O Si Si O Si O O O Si O O Si Si O O Si O Si O Si O O O O Si Si O O Si O O Si O O Si O O O O O O O Si O O O Si O O O Hf O O O O O Hf O O Hf O O Hf O O O Hf O O O Hf O O O Hf O Hf O O O O O O O O O O O Hf O O Hf Hf Hf O O Hf O O Hf Hf Hf Hf Hf Hf Hf O O O Hf Hf Hf O O O O O O Hf O V O O O O V Y Y O O O O", "tags": "010010001011001101110100101100110100100110001000000100100001011101101111112212221112112212212112212111222112122222112122222121222111111121111212111111111111", "positions_angstrom": [[7.891, 5.193, 6.378], [9.224, 1.917, 10.73], [6.822, 0.282, 8.107], [1.609, 0.13, 8.058], [2.154, 1.5, 10.201], [0.536, 1.276, 5.936], [8.693, 3.921, 7.042], [8.406, 7.182, 8.079], [0.5, 9.722, 11.922], [0.491, 7.145, 7.971], [8.887, 4.7, 10.152], [7.838, 1.819, 9.883], [2.058, 3.404, 5.428], [9.74, 7.282, 9.017], [9.765, 6.037, 10.071], [7.071, 8.921, 9.959], [4.563, 2.6, 8.316], [9.941, 8.494, 11.734], [3.223, 5.136, 11.855], [7.401, 4.981, 10.777], [5.439, 8.671, 7.811], [4.864, 0.293, 15.636], [3.94, 5.146, 5.289], [1.858, 6.798, 5.698], [2.891, 5.673, 10.231], [4.308, 0.776, 5.987], [6.076, 5.824, 11.052], [10.246, 0.872, 18.896], [6.03, 9.64, 8.961], [7.02, 7.79, 5.905], [6.034, 9.876, 12.239], [2.746, 3.568, 11.902], [7.302, 1.797, 8.373], [9.821, 8.495, 10.075], [4.41, 7.724, 5.543], [0.564, 7.515, 6.375], [6.99, 8.716, 11.56], [9.622, 7.086, 5.747], [4.414, 2.258, 5.239], [3.262, 2.35, 10.981], [8.984, 1.181, 12.121], [1.221, 1.483, 8.86], [6.127, 2.892, 8.414], [3.434, 6.524, 6.025], [4.879, 5.11, 11.878], [3.928, 3.719, 7.362], [5.436, 10.142, 5.63], [4.317, 1.161, 7.579], [8.194, 6.815, 6.498], [3.628, 3.622, 5.773], [8.135, 2.38, 7.089], [4.301, 1.41, 11.777], [0.884, 2.815, 6.357], [3.536, 6.479, 7.635], [10.26, 1.411, 9.546], [1.424, 10.497, 6.436], [8.848, 4.271, 8.602], [2.868, 0.084, 5.7], [5.616, 8.594, 6.194], [9.561, 3.505, 10.992], [0.703, 9.109, 6.117], [6.401, 7.228, 11.773], [2.502, 5.978, 12.942], [4.811, 10.109, 9.943], [10.112, 3.799, 6.268], [4.049, 3.065, 9.755], [3.911, 5.944, 9.065], [1.507, 2.741, 7.873], [5.417, 6.086, 9.513], [8.408, 8.995, 12.278], [4.588, 10.333, 11.558], [3.384, 9.486, 12.188], [6.97, 4.93, 14.774], [8.683, 9.07, 17.43], [10.157, 0.608, 21.232], [8.409, 9.992, 20.945], [0.999, 8.991, 17.574], [6.657, 9.67, 22.757], [8.408, 7.268, 20.753], [8.405, 2.018, 20.745], [4.934, 7.033, 18.573], [1.459, 3.498, 16.846], [6.745, 0.802, 19.078], [4.906, 8.522, 22.334], [10.169, 6.182, 19.066], [4.41, 1.588, 14.779], [1.406, 8.524, 22.338], [1.405, 4.745, 20.947], [8.524, 3.886, 16.953], [4.906, 9.993, 20.942], [8.406, 3.269, 22.331], [3.65, 9.741, 15.689], [8.407, 4.743, 20.945], [5.792, 3.048, 16.802], [8.422, 5.266, 18.548], [3.158, 1.977, 22.701], [3.161, 7.228, 22.71], [9.853, 5.206, 14.773], [6.656, 5.857, 21.236], [3.212, 8.321, 18.622], [10.04, 10.376, 16.92], [7.044, 2.197, 14.13], [4.904, 4.745, 20.946], [6.653, 7.229, 22.705], [6.655, 1.977, 22.699], [6.404, 10.269, 15.347], [6.968, 3.47, 19.033], [4.902, 7.269, 20.75], [1.77, 0.974, 13.496], [4.904, 2.018, 20.745], [10.153, 1.976, 22.704], [1.406, 9.994, 20.944], [3.156, 0.608, 21.23], [1.403, 7.271, 20.755], [9.512, 0.15, 14.94], [8.534, 2.244, 18.646], [8.408, 8.521, 22.336], [5.252, 2.375, 18.593], [3.155, 9.67, 22.758], [1.403, 2.021, 20.748], [4.905, 3.269, 22.331], [10.158, 9.668, 22.761], [10.154, 7.226, 22.713], [1.395, 7.203, 18.504], [10.156, 5.859, 21.239], [1.371, 2.337, 18.55], [1.404, 3.272, 22.333], [6.658, 0.606, 21.23], [3.155, 5.86, 21.238], [6.995, 10.035, 17.442], [1.708, 6.348, 16.67], [2.912, 0.785, 19.106], [6.696, 6.09, 19.152], [5.62, 3.406, 14.987], [3.066, 4.85, 17.104], [2.879, 9.966, 17.595], [6.655, 4.418, 22.759], [3.618, 4.045, 15.221], [1.501, 0.959, 16.85], [10.076, 3.467, 18.94], [2.983, 5.89, 19.04], [10.156, 4.417, 22.761], [8.008, 0.583, 13.811], [3.154, 4.418, 22.761], [1.817, 9.874, 13.055], [4.875, 0.675, 17.271], [4.756, 5.863, 17.028], [8.383, 1.124, 17.027], [1.483, 8.829, 14.283], [8.432, 5.074, 15.689], [2.257, 2.307, 15.191], [0.982, 6.62, 14.344], [8.34, 6.356, 16.797], [10.335, 7.243, 12.592], [5.798, 8.594, 17.867], [3.42, 3.258, 18.447]]}, "structure_after_r2SCAN": {"cell_angstrom": [10.5, 10.5, 28.0], "elements": "O Si O O O O Si O O O Si O O Si O O Si Si Si O O Si O O O Si Si O Si O O O Si O O Si Si O O Si O Si O Si O O O O Si Si O O Si O O Si O O Si O O O O O O O Si O O O Si O O O Hf O O O O O Hf O O Hf O O Hf O O O Hf O O O Hf O O O Hf O Hf O O O O O O O O O O O Hf O O Hf Hf Hf O O Hf O O Hf Hf Hf Hf Hf Hf Hf O O O Hf Hf Hf O O O O O O Hf O V O O O O V Y Y O O O O", "tags": "010010001011001101110100101100110100100110001000000100100001011101101111112212221112112212212112212111222112122222112122222121222111111121111212111111111111", "positions_angstrom": [[7.891, 5.193, 6.378], [9.306, 1.937, 10.571], [6.822, 0.282, 8.107], [1.609, 0.13, 8.058], [2.006, 1.558, 10.267], [0.536, 1.276, 5.936], [8.693, 3.921, 7.042], [8.406, 7.182, 8.079], [0.586, 9.777, 11.806], [0.491, 7.145, 7.971], [8.987, 4.695, 10.14], [7.832, 1.869, 9.889], [2.058, 3.404, 5.428], [9.74, 7.282, 9.017], [9.827, 6.048, 10.068], [7.112, 8.975, 9.937], [4.563, 2.6, 8.316], [9.993, 8.558, 11.684], [3.439, 5.142, 11.842], [7.506, 4.921, 10.756], [5.439, 8.671, 7.811], [5.845, 0.611, 14.858], [3.94, 5.146, 5.289], [1.858, 6.798, 5.698], [3.048, 5.604, 10.217], [4.308, 0.776, 5.987], [6.229, 5.84, 10.968], [11.226, 1.05, 18.067], [6.03, 9.64, 8.961], [7.02, 7.79, 5.905], [5.945, 9.751, 12.168], [2.959, 3.572, 12.004], [7.302, 1.797, 8.373], [9.858, 8.518, 10.023], [4.41, 7.724, 5.543], [0.564, 7.515, 6.375], [7.054, 8.755, 11.551], [9.622, 7.086, 5.747], [4.414, 2.258, 5.239], [3.228, 2.257, 11.055], [9.306, 1.145, 11.924], [1.221, 1.483, 8.86], [6.127, 2.892, 8.414], [3.434, 6.524, 6.025], [5.091, 5.065, 11.805], [3.928, 3.719, 7.362], [5.436, 10.142, 5.63], [4.317, 1.161, 7.579], [8.194, 6.815, 6.498], [3.628, 3.622, 5.773], [8.135, 2.38, 7.089], [4.454, 1.348, 11.589], [0.884, 2.815, 6.357], [3.536, 6.479, 7.635], [10.178, 1.41, 9.29], [1.424, 10.497, 6.436], [8.848, 4.271, 8.602], [2.868, 0.084, 5.7], [5.616, 8.594, 6.194], [9.724, 3.489, 10.891], [0.703, 9.109, 6.117], [6.585, 7.211, 11.694], [2.766, 6.137, 12.817], [4.747, 10.012, 9.858], [10.112, 3.799, 6.268], [3.95, 2.96, 9.734], [4.015, 5.946, 9.038], [1.507, 2.741, 7.873], [5.532, 6.116, 9.446], [8.493, 9.043, 12.188], [4.563, 10.244, 11.473], [3.265, 9.503, 12.031], [7.805, 5.385, 14.06], [9.746, 9.22, 16.575], [11.253, 0.76, 20.448], [9.505, 10.143, 20.161], [2.105, 9.22, 17.013], [7.753, 9.821, 21.973], [9.504, 7.42, 19.969], [9.501, 2.17, 19.962], [6.035, 7.158, 17.764], [2.411, 3.713, 16.126], [7.833, 0.88, 18.283], [6.002, 8.674, 21.55], [11.281, 6.366, 18.298], [5.448, 1.966, 14.088], [2.502, 8.676, 21.554], [2.502, 4.897, 20.164], [9.284, 3.936, 16.227], [6.002, 10.144, 20.158], [9.502, 3.421, 21.548], [4.638, 10.061, 14.882], [9.503, 4.895, 20.162], [6.362, 3.572, 16.212], [9.616, 5.428, 17.714], [4.254, 2.129, 21.917], [4.257, 7.38, 21.926], [10.675, 4.715, 13.83], [7.752, 6.009, 20.452], [4.354, 8.512, 17.837], [11.211, 10.48, 16.225], [8.157, 2.848, 13.934], [6.0, 4.896, 20.162], [7.749, 7.381, 21.921], [7.752, 2.129, 21.915], [7.388, 10.543, 14.604], [7.886, 3.496, 18.313], [5.999, 7.421, 19.966], [2.293, 1.283, 12.87], [6.0, 2.17, 19.962], [11.249, 2.128, 21.92], [2.502, 10.145, 20.161], [4.252, 0.76, 20.446], [2.499, 7.423, 19.971], [10.92, 0.528, 14.248], [9.468, 2.391, 17.835], [9.504, 8.673, 21.552], [6.141, 2.513, 17.889], [4.251, 9.822, 21.974], [2.499, 2.172, 19.964], [6.001, 3.421, 21.547], [11.254, 9.82, 21.977], [11.25, 7.378, 21.93], [2.529, 7.424, 17.851], [11.252, 6.011, 20.455], [2.393, 2.535, 17.791], [2.501, 3.423, 21.55], [7.754, 0.758, 20.446], [4.251, 6.011, 20.454], [8.025, 10.142, 16.695], [2.646, 6.484, 16.072], [4.105, 0.985, 18.33], [7.833, 6.213, 18.278], [6.414, 3.905, 14.379], [4.068, 5.03, 16.393], [3.995, 10.162, 16.841], [7.752, 4.569, 21.975], [4.418, 4.369, 14.429], [2.598, 1.167, 16.15], [10.995, 3.67, 18.118], [4.123, 6.092, 18.296], [11.252, 4.568, 21.978], [9.002, 1.15, 13.906], [4.25, 4.569, 21.977], [1.801, 10.109, 12.98], [5.956, 0.902, 16.495], [5.69, 6.148, 16.148], [9.354, 1.267, 16.067], [1.836, 9.036, 14.284], [9.326, 4.946, 14.798], [3.131, 2.605, 14.405], [1.268, 6.747, 14.225], [9.878, 6.317, 15.778], [10.464, 7.374, 12.595], [6.818, 8.716, 16.947], [4.297, 3.476, 17.828]]}, "run_times": ["melt and quench of 2 cells with the learned potential PET-MAD, 64 runs (156 atoms): 1,928 to 7,287 s each on 4 vCPUs (AMD EPYC, Intel Xeon).", "r²SCAN relaxation, 128 runs (156 atoms): 80 to 894 s each on 16 vCPUs (AMD EPYC, Intel Xeon).", "HSE06 single point, 4 runs (156 atoms): 507 to 569 s each on 16 vCPUs (AMD EPYC)."]}